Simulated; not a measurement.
{"formula": "Sc2SbSe", "space_group": "P-6m2", "property": "plasma frequency and Fermi velocity", "method": {"name": "r²SCAN", "program": "The DFT code and BoltzTraP2 26.3.1", "known_error": "In our tests on 28 metals, its plasma frequencies missed the measured ones by 13% in the median and were mostly too high, most of all in the magnets Fe and FeSn, at 1.7 and 2.6 times the measured."}, "notes": ["BoltzTraP2 interpolated the bands from 448 irreducible k-points. The sums over the Fermi surface are at 300 K, without spin–orbit coupling. The plasma frequency is Drude's, unscreened. All electrons are taken to have one mean free path λ, which isn't calculated. Correlations that make electrons heavier are left out."], "caution": "The crystal's structure or ground state is in some doubt; see the notes after the results.", "values": {"plasma_frequency_eV": 3.31, "rms_fermi_velocity_1e5_m_per_s": 4.61, "resistivity_times_mean_free_path_1e-16_ohm_m2": 21.1, "lowest_plasma_frequency_eV": 3.13, "highest_plasma_frequency_eV": 3.64, "resistivity_times_mean_free_path_along_best_axis_1e-16_ohm_m2": 16.6, "resistivity_times_mean_free_path_along_worst_axis_1e-16_ohm_m2": 24.4}, "structure": {"cell": {"a": 4.01, "c": 6.724}, "sites": [["Sc", "2g", 0, 0, 0.2569], ["Sb", "1c", "1/3", "2/3", 0], ["Se", "1f", "2/3", "1/3", 0.5]], "relaxed_in": "r²SCAN", "starting_structure": "a calculated one from the Open Quantum Materials Database"}, "ground_state": {"method": "r²SCAN", "program": "dft", "energy_above_hull_meV_per_atom": 44, "magnetic_order": "none"}, "notes_on_the_results": {"notes": ["The plasma frequency is 3.13 eV in the ab plane and 3.64 along c, with a root mean square of 3.31. On their own k-mesh, these sums have 0.46 states per eV and atom at the Fermi level.", "The resistivity times λ is 24.4 × 10⁻¹⁶ Ω m² in the ab plane and 16.6 along c, with a harmonic mean of 21.1.", "The remaining notes are on the crystal's structure and ground state.", "The crystal lies 44 meV per atom above another structure of this formula, one built by analogy with a form of Sc₂SbS, in space group Pnma."]}, "run_times": {"this_property": ["r²SCAN single point with band energies, 5 runs (4 atoms, 600 k-points): from 12 s (bands at 76 k-points) to 19 s (bands at 448 k-points) on 4 vCPUs (AMD EPYC), summing to 80 s.", "BoltzTraP2, band interpolation and Boltzmann transport, 3 runs (4 atoms, 4 bands): from 3 s (76 irreducible k-points) to 6 s (448 irreducible k-points) on 4 vCPUs (AMD EPYC), summing to 13 s.", "Together these used 6.2 vCPU-minutes."]}}